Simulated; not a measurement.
{"formula": "Mg5ZnSn4", "space_group": "P4/mmm", "property": "relaxed structure and formation energy", "method": {"name": "r²SCAN", "program": "dft", "known_error": "On alloys and other crystals with few anions or none in our tests, it missed measured formation enthalpies by 0.05 eV per atom and volumes by 1.5% on average. Its competing phases and elements may have used any of our builds. Put on one zero, their energies agreed within 0.13 meV per atom in nine of ten, but about one magnetic run in fifty ended in another state."}, "notes": ["DFT took every step of the relaxation. No distortion of lower symmetry was looked for, except any that an order of spins or orbitals brings, so the crystal may be unstable against one.", "The values with spin–orbit coupling rest on a further run, with no atom moved. All the others leave it out.", "The hull is built from a list of measured and predicted phases of these elements, in the same method. Most of those were relaxed by a learned potential and then loosely by DFT, which in a few left the potential's cell as it was.", "The states at the Fermi level are averaged over about 0.1 eV.", "A label such as Mg1 counts that element's sites, in the structure's order.", "The formation energy is relative to hcp Mg, hcp Zn and grey Sn.", "Our list of phases has no other structure of this formula, so none was compared.", "r²SCAN puts grey tin, the reference for Sn, about 0.1 eV per atom too far below white tin, the metal (against the real difference in Mehl et al., arXiv:2010.07168). So a metal's formation energy can be about 0.1 eV too high for each Sn atom, as our fit to measured intermetallics also finds, with a wide scatter. That changes its energy above the hull only where elemental Sn is a competing phase."], "caution": "Some of these results are doubtful; see the notes after them.", "values": {"formation_energy_eV_per_atom": -0.034, "energy_above_hull_meV_per_atom": 167, "cohesive_energy_eV_per_atom": 2.34, "band_gap_eV": 0.0, "states_at_fermi_level_per_eV_per_atom": 0.41, "unenhanced_sommerfeld_coefficient_mJ_per_K2_per_mol_of_atoms": 0.97, "density_g_per_cm3": 4.89, "volume_Å3_per_atom": 22.48, "magnetic_order": "none", "formation_energy_with_spin_orbit_eV_per_atom": -0.032, "band_gap_with_spin_orbit_eV": 0.0, "states_at_fermi_level_with_spin_orbit_per_eV_per_atom": 0.41, "dimensions_of_bonding": 3, "is_polar": false, "nearest_neighbours_Å": {"Mg–Mg": 2.95, "Mg–Zn": 2.96, "Mg–Sn": 3.08}, "neighbours": {"Mg1": "8 Sn at 3.12 Å and 6 Mg (2 at 3.58 and 4 at 3.63 Å)", "Mg2": "8 Sn (4 at 3.12 and 4 at 3.13 Å) and 6 Mg (1 at 3.47, 1 at 3.58 and 4 at 3.63 Å)", "Mg3": "2 Mg at 2.95 and 3.47 Å, 4 Zn at 2.96 Å and 4 Sn at 3.08 Å", "Zn": "8 Mg at 2.96 Å and 2 Sn at 3.18 Å", "Sn1": "8 Mg (4 at 3.12 and 4 at 3.13 Å) and 6 Sn (2 at 3.56 and 4 at 3.63 Å)", "Sn2": "8 Mg (4 at 3.08 and 4 at 3.12 Å), 1 Zn at 3.18 Å and 5 Sn (1 at 3.56 and 4 at 3.63 Å)"}, "shortest_distances_of_other_pairs_Å": {"Zn–Zn": 3.63}, "lowest_mixture_of_other_formulas": [{"formula": "Mg2Sn", "space_group": "Fm-3m", "share_of_atoms": 0.675, "formation_energy_eV_per_atom": -0.26, "structure_is_from": "the Materials Project"}, {"formula": "Sn", "share_of_atoms": 0.175}, {"formula": "MgZn2", "space_group": "P6_3/mmc", "share_of_atoms": 0.15, "formation_energy_eV_per_atom": -0.165, "structure_is_from": "the Materials Project"}], "energy_above_that_mixture_meV_per_atom": 167, "lower_form_from_a_second_start": {"space_group": "P4/mmm", "cell": {"a": 3.282, "c": 20.677}, "sites": [["Mg", "1a", 0, 0, 0], ["Mg", "2g", 0, 0, 0.2094], ["Mg", "2g", 0, 0, 0.4197], ["Zn", "1d", 0.5, 0.5, 0.5], ["Sn", "2h", 0.5, 0.5, 0.1043], ["Sn", "2h", 0.5, 0.5, 0.3136]]}}, "structure": {"cell": {"a": 3.63, "c": 17.055}, "sites": [["Mg", "1a", 0, 0, 0], ["Mg", "2g", 0, 0, 0.2099], ["Mg", "2g", 0, 0, 0.4136], ["Zn", "1d", 0.5, 0.5, 0.5], ["Sn", "2h", 0.5, 0.5, 0.1045], ["Sn", "2h", 0.5, 0.5, 0.3135]], "relaxed_in": "r²SCAN", "before_relaxation": {"source": "a calculated one from the Alexandria database", "space_group": "P4/mmm", "cell": {"a": 3.707, "c": 16.772}, "sites": [["Mg", "1a", 0, 0, 0], ["Mg", "2g", 0, 0, 0.208], ["Mg", "2g", 0, 0, 0.4117], ["Zn", "1d", 0.5, 0.5, 0.5], ["Sn", "2h", 0.5, 0.5, 0.1039], ["Sn", "2h", 0.5, 0.5, 0.3109]]}}, "notes_on_the_results": {"notes": ["Started from a learned potential's guess instead, DFT relaxes the crystal into another form, with space group P4/mmm and 22.28 Å³ per atom, which is 32 meV per atom lower, and which the energy above the hull doesn't count.", "Neighbours in that form: Mg1 has 8 Sn at 3.17 Å and 4 Mg at 3.28 Å. Mg2 has 8 Sn (4 at 3.17 and 4 at 3.18 Å) and 4 Mg at 3.28 Å. Mg3 has 4 Zn at 2.85 Å, 4 Sn at 3.19 Å and 5 Mg (4 at 3.28 and 1 at 3.32 Å). Zn has 8 Mg at 2.85 Å and 4 Zn at 3.28 Å [distorted cuboctahedron]. Sn1 has 8 Mg (4 at 3.17 and 4 at 3.18 Å) and 4 Sn at 3.28 Å [cuboctahedron]. Sn2 has 8 Mg (4 at 3.17 and 4 at 3.19 Å) and 4 Sn at 3.28 Å [cuboctahedron]. The shortest Zn–Sn distance is 3.85 Å.", "The other values and the later notes are of the crystal, and not of that form.", "No moments survive from a start with parallel spins."]}, "run_times": {"relaxation_and_ground_state": ["The learned potential PET-MAD, first guess at the structure, which DFT may not use (10 atoms): 12 s on 4 vCPUs (Intel Xeon).", "r²SCAN single point, 8 runs (10 atoms): from 9 s (196 k-points, light settings) to 31 s (392 k-points) on 4 vCPUs (Intel Xeon), summing to 2.4 min.", "r²SCAN relaxation, 3 runs (10 atoms): from 5 s (196 k-points, 5 steps) to 15 s (392 k-points, 6 steps) on 16 vCPUs, summing to 32 s.", "r²SCAN relaxation (10 atoms, 64 k-points, 4 steps): 12 s on 4 vCPUs (Intel Xeon).", "r²SCAN single point with band energies (10 atoms, 256 k-points, bands at 124 k-points): 13 s on 16 vCPUs (Intel Xeon).", "r²SCAN single point with density of states (10 atoms, 98 k-points, 784-point k-mesh for the density of states): 27 s on 4 vCPUs (Intel Xeon).", "r²SCAN+SOC single point with density of states (10 atoms, 98 k-points, 784-point k-mesh for the density of states): 21 s on 16 vCPUs (Intel Xeon).", "Together these used 31 vCPU-minutes."]}}